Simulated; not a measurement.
{"formula": "ZrSb", "space_group": "Cmcm", "property": "surface energy and work function", "of": {"face": "(0 2 1)", "terminations": ["Zr, with Sb at 0.08 Å and 2 Zr at 1.23 Å beneath it as cut", "Sb, with Sb at 1.22 Å beneath it as cut"]}, "method": {"name": "r²SCAN on a slab", "program": "dft", "known_error": "In our r²SCAN tests on four faces of Fe and Ni, work functions were 0.25 to 1.0 eV too low, and Fe's mean surface energy matched measurement; other magnets' are untested."}, "notes": ["The slab was started in the crystal's magnetic order, and no other was tried at the face.", "The surface stress is rough: in our test on one face of a metal, it went from 0.8 to 1.9 N/m with the mesh and the thickness.", "The cut isn't flat, but goes round some atoms.", "The cut breaks 17.2 Zr–Sb (2.85 to 3.12 Å) and 8.6 Zr–Zr (3.45 to 3.78 Å) bonds per nm², for the two new faces together.", "The slab's two sides differ, so its energy and stress are their means, and any pair of numbers is in the order of the terminations.", "The slab is bare and stoichiometric. A learned potential (PET-OMat) chose its cut and starting positions, from which r²SCAN relaxed it, with its middle held. A reconstruction may have been missed, and no other thickness was tried.", "The values leave out spin–orbit coupling."], "caution": "The crystal's structure or ground state is in some doubt; see the notes after the results.", "structure": {"cell": {"a": 3.857, "b": 10.485, "c": 14.111}, "sites": [["Zr", "4c", 0, 0.1233, 0.25], ["Zr", "8f", 0, 0.4285, 0.1077], ["Sb", "4c", 0, 0.8337, 0.25], ["Sb", "8f", 0, 0.1414, 0.0487]], "relaxed_in": "r²SCAN", "starting_structure": "a calculated one from the Materials Project", "slab": {"atoms": 36, "thickness_A": 14.7, "surface_cell": {"a": 3.86, "b": 15.18, "gamma": 82.7}}}, "values": {"mean_surface_energy_J_per_m2": 1.26, "work_function_eV": [3.77, 4.77], "mean_tensile_surface_stress_averaged_over_directions_N_per_m": 0.9, "outer_atoms_move_out_from_slab_middle_A": [{"Zr": -0.22}, {"Sb": -0.05}]}, "ground_state": {"method": "r²SCAN", "program": "dft", "energy_above_hull_meV_per_atom": 0, "magnetic_order": "ferromagnetic", "kind_of_order_is_decided_in_this_method": false}, "notes_on_the_results": {"notes": ["The remaining notes are on the crystal's structure and ground state.", "The magnetic order is undecided, since the lowest states are too close to rank with confidence. DFT often gives a metal weak moments that the real one lacks, so this one's may not be real."]}, "run_times": {"this_property": ["The learned potential PET-OMat, first guess at the structure, which DFT may not use (12 atoms): 7 s on 4 vCPUs (Intel Xeon).", "The learned potential PET-OMat, screening and relaxations of candidate slabs, 3 runs (at most 96 atoms): from 18 s (1 face) to 3.0 min (14 faces) on 16 vCPUs (AMD EPYC), summing to 4.2 min.", "r²SCAN relaxation in a fixed cell, 4 runs (spin-polarised, cell with vacuum): from 35 s (12 atoms, 100 k-points, 5 steps) to 9.0 min (36 atoms, 30 k-points, 7 steps) on 16 vCPUs (AMD EPYC), summing to 12 min.", "r²SCAN single point, 7 runs: from 19 s (12 atoms, 225 k-points, cell with vacuum) to 8.3 min (36 atoms, 60 k-points, spin-polarised, cell with vacuum) on 16 vCPUs (AMD EPYC), summing to 16 min.", "Together these used 8.5 vCPU-hours.", "These runs were for 3 cuts of its faces together."]}}